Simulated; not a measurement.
{"formula": "Sn4TeSe3", "space_group": "Pm", "property": "Bader charges", "method": {"name": "r²SCAN+rVV10, with Bader's analysis of the density", "program": "our DFT code", "known_error": "In our tests on over 100 crystals, our DFT code's and VASP's mean charges of an element differed by 0.01 e in the median, and by about 0.3 e at most, in perchlorates, where our DFT code's match a calculation with all the electrons."}, "notes": ["Sites are numbered by element in the order of the structure's list, and are given only where an element's atoms differ by 0.05 e or more.", "A Bader charge is not an oxidation state: in a salt it's usually smaller, and in an alloy it also counts how the atoms share the space.", "Our own script averages the atoms' charges, and gives any maximum of the density on a bond between two like atoms of a non-metal or metalloid to those atoms.", "The values leave out spin–orbit coupling.", "The remaining notes are on the crystal's structure and ground state.", "Without spin–orbit coupling, a narrow gap in r²SCAN+rVV10 of a compound of Sb, Te, Hg or Tl can be too wide as well as too narrow."], "structure": {"cell": {"a": 4.674, "b": 4.191, "c": 11.659, "beta": 90.09}, "sites": [["Sn", "1a", 0, 0, 0], ["Sn", "1a", 0.2414, 0, 0.518], ["Sn", "1b", 0.4394, 0.5, 0.271], ["Sn", "1b", 0.7477, 0.5, 0.7769], ["Te", "1a", 0.8777, 0, 0.2507], ["Se", "1a", 0.3613, 0, 0.7504], ["Se", "1b", 0.3802, 0.5, 0.0362], ["Se", "1b", 0.8557, 0.5, 0.5462]], "relaxed_in": "r²SCAN+rVV10", "starting_structure": "a calculated one from the Materials Project"}, "values": {"mean_charges_e": {"Sn": 0.81, "Te": -0.66, "Se": -0.87}, "charges_of_unlike_sites_e": {"Sn1": 0.81, "Sn2": 0.86, "Sn3": 0.72, "Sn4": 0.86}, "mean_basin_volumes_Å3": {"Sn": 25.0, "Te": 35.6, "Se": 30.9}}, "ground_state": {"method": "r²SCAN+rVV10", "program": "our DFT code", "energy_above_hull_meV_per_atom": 14, "magnetic_order": "none"}, "run_times": {"this_property": ["Our DFT code, r²SCAN+rVV10 single point with Bader charges (8 atoms, 160 k-points): 41 s on 4 vCPUs (AMD EPYC)."]}}